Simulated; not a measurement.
{"formula": "Rb3TeO3F3", "space_group": "R3", "property": "effective masses", "method": {"name": "r²SCAN without spin–orbit coupling or phonons, as the bare bands' conductivity masses, averaged over each edge's carriers at 300 K", "program": "The DFT code and BoltzTraP2 26.3.1", "known_error": "We have no test on bands as narrow as its holes', whose masses depend strongly on the functional, and whose real carriers often hop as small polarons, while in our tests the electrons' masses of 12 semiconductors were 8% off HSE06's."}, "notes": ["A carrier's mass is the harmonic mean over directions.", "The distance to the next band is the least at one k-point, among the states within 0.1 eV of the edge.", "A density-of-states mass gives the effective density of states at 300 K, and can lie under the conductivity mass where a band isn't parabolic.", "Values are capped at 50 mₑ. A heavier mass is only rough, and the interpolation's noise can make it far too light.", "The remaining notes are on the crystal's structure and ground state.", "The gap in r²SCAN is typically 20 to 30% too narrow, by our tests."], "values": {"electron_mass_mₑ": 0.72, "electron_masses_by_direction_mₑ": {"in the ab plane": 0.73, "along c": 0.7}, "electron_density_of_states_mass_mₑ": 0.69, "effective_density_of_conduction_states_at_300_K_per_cm3": 1.5e+19, "conduction_bottom_at": "Γ", "distance_to_the_next_conduction_band_eV": 3.02, "hole_mass_mₑ": 45, "hole_masses_by_direction_mₑ": {"in the ab plane": 31, "along c": "over 50"}, "hole_density_of_states_mass_mₑ": 24, "effective_density_of_valence_states_at_300_K_per_cm3": 2.9e+21, "valence_top_at": "Γ", "distance_to_the_next_valence_band_eV": 0.16}, "structure": {"cell": {"a": 6.51, "c": 15.574}, "sites": [["Rb", "3a", 0, 0, 0], ["Rb", "3a", 0, 0, 0.2403], ["Rb", "3a", 0, 0, 0.4968], ["Te", "3a", 0, 0, 0.7537], ["O", "9b", 0.0477, 0.4659, 0.4711], ["F", "9b", 0.1547, 0.7396, 0.3303]], "relaxed_in": "r²SCAN", "starting_structure": "a calculated one from the Open Quantum Materials Database"}, "ground_state": {"method": "r²SCAN", "program": "dft", "energy_above_hull_meV_per_atom": 0, "magnetic_order": "none"}, "notes_on_the_results": {"notes": ["Holes, whose edge lies at Γ: 30.8 mₑ in the ab plane and 520 along c, with a harmonic mean of 44.9. Their density-of-states mass, with all bands and valleys, is 24.0 mₑ. At the edge's own wavevector, the next band lies 0.16 eV lower. Among the states within 0.1 eV of the edge, that vertical distance is no smaller."]}, "run_times": {"this_property": ["r²SCAN single point with band energies, 3 runs (10 atoms, 4×4×4 k-mesh): from 14 s (bands at 72 k-points) to 26 s (bands at 84 k-points) on 4 vCPUs (Intel Xeon), summing to 64 s.", "r²SCAN single point with band energies, 2 runs (10 atoms, 4×4×4 k-mesh, bands at 320 k-points): 17 to 24 s each on 16 vCPUs (Intel Xeon).", "BoltzTraP2, band interpolation and Boltzmann transport (10 atoms, 4 bands, 192 irreducible k-points): 6 s on 4 vCPUs (AMD EPYC).", "Together these used 16 vCPU-minutes."]}}